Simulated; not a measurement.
{"material": "P4₂/n Ag₄SiO₄(110) on Cmc2₁ Si₂N₂O(110)", "family": "junctions of semiconductors and insulators", "design": {"substrate": "Si2N2O", "film": "Ag4SiO4", "fit": 1}, "method": "One abrupt interface between two stoichiometric slabs in vacuum, at 0 K, with the film strained to the substrate. Indices are on the axes of each space group's standard setting. Each crystal was relaxed beforehand in r²SCAN+rVV10 in VASP. The learned potential PET-MAD ranked its faces and endings, and with D3 chose the arrangement, and but for magnetic metals and some other magnets set the film's thinning and inner displacements and each slab's far face, which DFT holds as they are. r²SCAN+rVV10 in our DFT code (PAW, 480 eV, dipole correction) relaxed up to 6 Å on each side of the interface, and the same atoms of each slab alone, for up to three pairs of endings. The values are those of the pair with the highest work of separation less the cost of its two cuts, which is the potential's less what the bare slabs gain in DFT. Band edges are those of the unstrained bulk crystals in HSE06, plus any spin–orbit shift from r²SCAN in VASP, lined up by the atoms' potentials in each slab's middle, and followed to the interface along any field there.", "check_against_measurements": {"summary": "The valence offsets were compared with published measurements on 103 pairs, whatever face was measured, and the conduction offsets on 40, many of them derived from measured gaps. They were 0.91 and 0.93 eV off (root mean square). Half of the valence offsets were within 0.38 eV, but 19 missed by over 1 eV, and the worst by 3.9 eV. Sorted afterwards, those with a face that is said to be made neutral by a partly filled plane, or with a warning of a field, did no better than predicting no change, and those with a gap of over 6 eV were about 1.2 eV off. The work and the dipole are unchecked. About a fifth of the library was added after this comparison: most of its magnets, ordered alloys and semimetals, every crystal of over 24 atoms, and those with Pr, Nd or a noble gas.", "properties": {"valence offset": {"bar": "missed, with a mean error in a change of 0.92 eV, against a bar of 0.35 and 1.76 for predicting no change", "least_change_taken_as_resolved": "0.95 eV"}, "conduction offset": {"bar": "missed, with a mean error in a change of 0.70 eV, against a bar of 0.35 and 1.42 for predicting no change", "least_change_taken_as_resolved": "0.95 eV"}}}, "warnings": ["Nothing tests how far the two crystals would react in time, or whether this interface could be grown. Other faces, endings or oxygen contents can give very different values."], "caution": "Some of these results are doubtful; see the notes after them.", "substrate": {"formula": "Si2N2O", "space_group": "Cmc2_1", "lattice_lengths_A": [8.874, 5.489, 4.849], "face": "(110)", "cells_in_the_ending": 1, "outer_planes_before_relaxing": "SiN, O at 0.6 Å, N at 1.2 Å, Si₂ at 1.6 Å", "on_the_relaxed_bare_face": "each element's outermost atom lies at a depth of 0.0 Å for N, 0.4 Å for Si and 0.5 Å for O", "hse06_gap_eV": 6.65, "r2scan_rvv10_gap_without_spin_orbit_coupling_eV": 5.54, "spin_orbit_coupling_included": false, "bare_ionisation_energy_eV": 7.83, "bare_electron_affinity_eV": 1.18}, "film": {"formula": "Ag4SiO4", "space_group": "P4_2/n", "lattice_lengths_A": [7.396, 7.396, 4.676], "face": "(110)", "cells_in_the_ending": 1, "outer_planes_before_relaxing": "Ag₂, Ag₂O₂ at 1.1 Å, O₂ at 1.7 Å, Si₂ at 2.3 Å", "on_the_relaxed_bare_face": "each element's outermost atom lies at a depth of 0.0 Å for Ag, 0.3 Å for O and 1.6 Å for Si", "note": "The lattice lengths are the unstrained crystal's, and the bare levels the strained film's.", "hse06_gap_eV": 1.8, "r2scan_rvv10_gap_without_spin_orbit_coupling_eV": 0.93, "spin_orbit_coupling_included": true, "bare_ionisation_energy_eV": 5.56, "bare_electron_affinity_eV": 3.77}, "fit": "1 cell of Ag₄SiO₄(110) on 2 of Si₂N₂O(110), with [001] along [001], in 50.6 Å² and 170 atoms; the film is strained by +3.7% and −0.2% in the plane and −1.6% along its normal", "values": {"valence_offset_eV": 1.26, "conduction_offset_eV": -3.6, "work_of_separation_J_per_m2": 2.35, "shortest_distance_across_A": 1.66, "interface_dipole_eV": -1.01, "alignment": "straddling (type I), with the lower conduction edge in Ag₄SiO₄ and the higher valence edge in Ag₄SiO₄"}, "standard_errors": {}, "definitions": {"valence_offset_eV": "The film's valence edge less the substrate's.", "conduction_offset_eV": "The film's conduction edge less the substrate's.", "work_of_separation_J_per_m2": "The energy to part the interface into two relaxed slabs, with the film still strained.", "shortest_distance_across_A": "The shortest distance between an atom of the substrate and one of the film.", "interface_dipole_eV": "How far joining raises the film's levels against the substrate's, from where a common vacuum level puts them."}, "search": ["the learned potential PET-MAD, with D3's dispersion, relaxed 32 placings, and has a work of separation of 2.38 J/m² for this one", "Si₂N₂O ends, before relaxing and in one cell of its face, in SiN, O at 0.6 Å, N at 1.2 Å, Si₂ at 1.6 Å", "Ag₄SiO₄ ends, before relaxing and in one cell of its face, in Ag₂, Ag₂O₂ at 1.1 Å, O₂ at 1.7 Å, Si₂ at 2.3 Å"], "other_endings": [], "bonding": "shortest distance across 1.66 Å (O–Si, the film's atom first); contacts within 1.17 times their covalent radii and 0.7 Å of both atoms' shortest: O–Si 4.0 per nm² at 1.66–1.67 Å, Ag–N 5.9 per nm² at 2.38–2.49 Å, Ag–O 2.0 per nm² at 2.38 Å", "structure": {"cell_A": [[4.849, 0.0, 0.0], [0.0, 10.435, 0.0], [0.0, 0.0, 56.0]], "symbols": "N Si O N Si Si N O Si N N Si O N Si Si N O Si N N Si O N Si Si N O Si N N Si O N Si Si N O Si N N Si O N Si Si N O Si N N Si O N Si Si N O Si N N Si O N Si Si N O Si N N Si O N Si Si N O Si N Ag Ag O O Ag Ag O O Si Si O O Ag Ag O O Ag Ag Ag Ag O O Ag Ag O O Si Si O O Ag Ag O O Ag Ag Ag Ag O O Ag Ag O O Si Si O O Ag Ag O O Ag Ag Ag Ag O O Ag Ag O O Si Si O O Ag Ag O O Ag Ag Ag Ag O O Ag Ag O O Si Si O O Ag Ag O O Ag Ag", "substrate_atoms": 80, "positions_from_the_learned_potential_A": [[0.73, 2.26, 6.92], [2.23, 2.62, 7.34], [2.81, 4.1, 7.45], [3.18, 1.46, 8.08], [0.03, 1.68, 8.32], [2.43, 5.22, 8.6], [0.75, 0.19, 8.89], [0.22, 2.77, 9.56], [4.85, 4.31, 10.01], [3.17, 4.71, 10.07], [0.75, 4.51, 11.55], [2.42, 4.88, 11.61], [2.68, 1.17, 12.14], [3.17, 3.77, 12.7], [4.85, 4.01, 13.02], [2.42, 2.33, 13.26], [0.75, 2.56, 13.57], [0.25, 5.16, 14.13], [4.85, 1.45, 14.67], [3.17, 1.84, 14.73], [0.75, 1.61, 16.21], [2.42, 1.99, 16.27], [2.68, 3.5, 16.81], [3.17, 0.89, 17.37], [4.85, 1.12, 17.69], [2.42, 4.66, 17.92], [0.75, 4.89, 18.24], [0.25, 2.27, 18.8], [4.84, 3.78, 19.33], [3.17, 4.16, 19.41], [0.74, 3.93, 20.87], [2.4, 4.38, 20.94], [2.57, 0.73, 21.36], [3.13, 3.3, 22.11], [4.84, 3.47, 22.35], [2.37, 1.76, 22.63], [0.69, 2.04, 22.98], [0.39, 4.68, 23.4], [4.69, 0.93, 24.02], [3.06, 1.2, 24.03], [0.73, 7.48, 6.92], [2.23, 7.84, 7.34], [2.81, 9.32, 7.45], [3.18, 6.68, 8.08], [0.03, 6.9, 8.32], [2.43, 0.01, 8.6], [0.75, 5.41, 8.89], [0.22, 7.99, 9.56], [4.85, 9.53, 10.01], [3.17, 9.93, 10.07], [0.75, 9.72, 11.55], [2.42, 10.1, 11.61], [2.68, 6.39, 12.14], [3.17, 8.99, 12.7], [4.85, 9.22, 13.02], [2.42, 7.55, 13.26], [0.75, 7.78, 13.57], [0.25, 10.38, 14.13], [4.85, 6.67, 14.67], [3.17, 7.06, 14.73], [0.75, 6.82, 16.21], [2.42, 7.21, 16.27], [2.68, 8.72, 16.81], [3.17, 6.1, 17.37], [4.85, 6.34, 17.69], [2.42, 9.88, 17.92], [0.75, 10.11, 18.24], [0.25, 7.49, 18.8], [0.0, 9.0, 19.34], [3.18, 9.39, 19.39], [0.77, 9.17, 20.86], [2.43, 9.6, 20.93], [2.62, 5.91, 21.41], [3.21, 8.53, 22.05], [0.04, 8.7, 22.35], [2.51, 7.03, 22.62], [0.85, 7.32, 22.96], [0.31, 9.87, 23.47], [0.06, 6.18, 23.99], [3.29, 6.55, 24.02], [4.32, 7.29, 49.07], [1.51, 2.07, 49.08], [0.12, 0.41, 48.76], [0.87, 5.62, 48.76], [1.37, 9.24, 48.36], [4.46, 4.02, 48.36], [2.5, 7.54, 47.98], [3.33, 2.32, 47.97], [4.16, 1.0, 47.47], [1.67, 6.22, 47.47], [3.2, 10.24, 46.9], [2.64, 5.02, 46.91], [4.3, 8.46, 46.29], [1.54, 3.24, 46.29], [0.71, 6.71, 46.22], [0.28, 1.49, 46.23], [1.94, 10.31, 45.22], [3.91, 5.09, 45.22], [3.92, 2.02, 44.52], [1.92, 7.22, 44.52], [0.25, 5.58, 43.52], [0.75, 0.37, 43.52], [1.51, 3.87, 43.4], [4.34, 9.1, 43.4], [2.64, 2.14, 42.85], [3.21, 7.36, 42.85], [4.16, 6.14, 42.3], [1.69, 0.92, 42.3], [3.21, 4.92, 41.75], [2.63, 10.14, 41.75], [4.34, 3.18, 41.2], [1.51, 8.4, 41.2], [0.75, 1.48, 41.08], [0.25, 6.7, 41.08], [1.92, 5.06, 40.08], [3.92, 10.27, 40.08], [3.92, 7.23, 39.38], [1.92, 2.01, 39.37], [0.25, 0.36, 38.37], [0.75, 5.59, 38.37], [1.51, 9.09, 38.25], [4.34, 3.88, 38.26], [2.64, 7.36, 37.7], [3.21, 2.14, 37.71], [4.16, 0.92, 37.15], [1.69, 6.14, 37.15], [3.21, 10.14, 36.6], [2.63, 4.92, 36.6], [4.34, 8.4, 36.05], [1.51, 3.18, 36.06], [0.75, 6.69, 35.93], [0.25, 1.48, 35.93], [1.92, 10.28, 34.93], [3.92, 5.05, 34.94], [3.92, 2.02, 34.23], [1.92, 7.22, 34.23], [0.25, 5.58, 33.23], [0.75, 0.37, 33.23], [1.51, 3.87, 33.11], [4.34, 9.1, 33.11], [2.64, 2.14, 32.56], [3.21, 7.36, 32.56], [4.16, 6.14, 32.01], [1.69, 0.92, 32.01], [3.21, 4.92, 31.45], [2.63, 10.14, 31.46], [4.34, 3.18, 30.91], [1.51, 8.4, 30.91], [0.75, 1.48, 30.79], [0.25, 6.7, 30.79], [1.84, 4.98, 29.83], [4.09, 10.13, 29.9], [3.86, 7.13, 29.04], [2.04, 1.97, 29.11], [0.52, 0.17, 28.18], [0.64, 5.47, 28.09], [1.54, 8.78, 28.03], [4.47, 3.66, 27.96], [2.53, 7.05, 27.29], [3.5, 1.86, 27.5], [4.31, 0.55, 27.0], [1.66, 5.76, 26.84], [3.32, 9.77, 26.68], [2.58, 4.5, 26.5], [4.42, 8.01, 26.13], [1.71, 2.53, 26.11], [0.7, 6.17, 25.52], [0.33, 0.9, 25.61], [2.33, 9.33, 24.68], [2.73, 4.25, 24.29]], "relaxed_positions_A": [[0.73, 2.26, 6.92], [2.23, 2.62, 7.34], [2.81, 4.1, 7.45], [3.18, 1.46, 8.08], [0.03, 1.68, 8.32], [2.43, 5.22, 8.6], [0.75, 0.19, 8.89], [0.22, 2.77, 9.56], [4.85, 4.31, 10.01], [3.17, 4.71, 10.07], [0.75, 4.51, 11.55], [2.42, 4.88, 11.61], [2.68, 1.17, 12.14], [3.17, 3.77, 12.7], [4.85, 4.01, 13.02], [2.42, 2.33, 13.26], [0.75, 2.56, 13.57], [0.25, 5.16, 14.13], [4.85, 1.45, 14.67], [3.17, 1.84, 14.73], [0.75, 1.61, 16.21], [2.42, 1.99, 16.27], [2.68, 3.5, 16.81], [3.17, 0.89, 17.37], [4.85, 1.12, 17.69], [2.42, 4.66, 17.92], [0.75, 4.89, 18.24], [0.25, 2.27, 18.8], [4.84, 3.78, 19.33], [3.17, 4.17, 19.41], [0.74, 3.93, 20.88], [2.4, 4.38, 20.95], [2.57, 0.72, 21.37], [3.13, 3.29, 22.11], [4.84, 3.47, 22.36], [2.36, 1.75, 22.63], [0.68, 2.03, 22.97], [0.38, 4.66, 23.43], [4.68, 0.93, 24.02], [3.05, 1.19, 24.03], [0.73, 7.48, 6.92], [2.23, 7.84, 7.34], [2.81, 9.32, 7.45], [3.18, 6.68, 8.08], [0.03, 6.9, 8.32], [2.43, 0.01, 8.6], [0.75, 5.41, 8.89], [0.22, 7.99, 9.56], [4.85, 9.53, 10.01], [3.17, 9.93, 10.07], [0.75, 9.72, 11.55], [2.42, 10.1, 11.61], [2.68, 6.39, 12.14], [3.17, 8.99, 12.7], [4.85, 9.22, 13.02], [2.42, 7.55, 13.26], [0.75, 7.78, 13.57], [0.25, 10.38, 14.13], [4.85, 6.67, 14.67], [3.17, 7.06, 14.73], [0.75, 6.82, 16.21], [2.42, 7.21, 16.27], [2.68, 8.72, 16.81], [3.17, 6.1, 17.37], [4.85, 6.34, 17.69], [2.42, 9.88, 17.92], [0.75, 10.11, 18.24], [0.25, 7.49, 18.8], [0.01, 9.0, 19.34], [3.18, 9.39, 19.4], [0.77, 9.16, 20.87], [2.43, 9.6, 20.93], [2.64, 5.91, 21.42], [3.21, 8.52, 22.05], [0.04, 8.7, 22.35], [2.52, 7.03, 22.63], [0.85, 7.31, 22.97], [0.3, 9.86, 23.49], [0.06, 6.17, 24.0], [3.3, 6.55, 24.04], [4.31, 7.3, 49.06], [1.5, 2.08, 49.07], [0.1, 0.42, 48.76], [0.85, 5.63, 48.76], [1.36, 9.25, 48.36], [4.45, 4.03, 48.35], [2.48, 7.54, 47.97], [3.32, 2.33, 47.96], [4.15, 1.01, 47.47], [1.66, 6.22, 47.47], [3.19, 10.24, 46.9], [2.63, 5.03, 46.9], [4.29, 8.46, 46.29], [1.53, 3.25, 46.28], [0.7, 6.72, 46.22], [0.27, 1.5, 46.22], [1.93, 10.32, 45.21], [3.89, 5.1, 45.22], [3.91, 2.02, 44.52], [1.91, 7.23, 44.51], [0.24, 5.59, 43.51], [0.73, 0.38, 43.51], [1.49, 3.88, 43.39], [4.33, 9.1, 43.4], [2.62, 2.15, 42.84], [3.2, 7.36, 42.85], [4.14, 6.15, 42.3], [1.68, 0.93, 42.29], [3.2, 4.93, 41.74], [2.62, 10.14, 41.75], [4.33, 3.19, 41.2], [1.49, 8.41, 41.2], [0.74, 1.48, 41.07], [0.23, 6.7, 41.08], [1.91, 5.07, 40.08], [3.91, 10.28, 40.08], [3.91, 7.24, 39.37], [1.91, 2.01, 39.37], [0.24, 0.37, 38.37], [0.73, 5.6, 38.37], [1.49, 9.1, 38.25], [4.33, 3.89, 38.25], [2.62, 7.36, 37.7], [3.2, 2.15, 37.7], [4.14, 0.93, 37.15], [1.68, 6.15, 37.15], [3.2, 10.15, 36.6], [2.62, 4.93, 36.6], [4.33, 8.41, 36.05], [1.49, 3.19, 36.05], [0.74, 6.7, 35.93], [0.23, 1.49, 35.93], [1.91, 10.29, 34.93], [3.91, 5.06, 34.93], [3.91, 2.02, 34.23], [1.91, 7.23, 34.22], [0.24, 5.59, 33.22], [0.73, 0.38, 33.22], [1.49, 3.88, 33.1], [4.33, 9.1, 33.11], [2.62, 2.15, 32.55], [3.2, 7.36, 32.56], [4.14, 6.15, 32.01], [1.68, 0.93, 32.0], [3.2, 4.93, 31.45], [2.62, 10.14, 31.45], [4.33, 3.19, 30.91], [1.49, 8.41, 30.91], [0.74, 1.48, 30.78], [0.23, 6.7, 30.78], [1.81, 4.97, 29.84], [4.08, 10.14, 29.9], [3.86, 7.16, 29.03], [2.01, 2.01, 29.09], [0.54, 0.2, 28.19], [0.59, 5.49, 28.11], [1.52, 8.78, 28.03], [4.46, 3.66, 27.97], [2.51, 7.06, 27.31], [3.51, 1.87, 27.51], [4.32, 0.55, 27.02], [1.63, 5.77, 26.87], [3.31, 9.78, 26.71], [2.55, 4.49, 26.56], [4.36, 8.0, 26.09], [1.74, 2.51, 26.1], [0.69, 6.17, 25.53], [0.33, 0.9, 25.61], [2.27, 9.36, 24.73], [2.72, 4.26, 24.32]], "largest_force_eV_per_A": 0.034}, "notes_on_the_results": {"warnings": ["The joined cell has rearranged, moving an atom of Ag in Ag₄SiO₄ by 1.5 Å, and another search could end elsewhere.", "The calculated cell of Ag₄SiO₄ differs in shape from its measured one by over 5%, so the fit and the strains may not be the real crystal's."]}, "run_times": ["structure search with the learned potential PET-MAD and D3 (170 atoms): 501 s on 16 vCPUs (Intel Xeon).", "r²SCAN+rVV10 potentials and edges of a bulk crystal in our DFT code, 2 runs (10 to 18 atoms): 8 to 12 s each on 16 vCPUs (AMD EPYC).", "HSE06 band edges of a bulk crystal in our DFT code, 2 runs (10 to 18 atoms): 7 to 10 s each on 16 vCPUs (AMD EPYC).", "r²SCAN+rVV10 relaxation of a slab in our DFT code, 3 runs (80 to 170 atoms): 54 to 560 s each on 16 vCPUs (Intel Xeon).", "r²SCAN+rVV10 single point of a slab in our DFT code, 3 runs (80 to 170 atoms): 55 to 244 s each on 16 vCPUs (Intel Xeon)."]}